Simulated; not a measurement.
{"formula": "ScMgAu2Al2", "space_group": "P-3m1", "property": "Bader charges", "method": {"name": "r²SCAN, with Bader's analysis of the density", "program": "our DFT code", "known_error": "In our tests on over 100 crystals, our DFT code's and VASP's mean charges of an element differed by 0.01 e in the median, and by about 0.3 e at most, in perchlorates, where our DFT code's match a calculation with all the electrons."}, "notes": ["A Bader charge is not an oxidation state: in a salt it's usually smaller, and in an alloy it also counts how the atoms share the space.", "Our own script averages the atoms' charges, and gives any maximum of the density on a bond between two like atoms of a non-metal or metalloid to those atoms.", "Electrons between the atoms, as in an electride, count as an atom's unless the density has a maximum there.", "The values leave out spin–orbit coupling."], "structure": {"cell": {"a": 4.454, "c": 6.207}, "sites": [["Sc", "1a", 0, 0, 0], ["Mg", "1b", 0, 0, 0.5], ["Au", "2d", "1/3", "2/3", 0.2454], ["Al", "2d", "1/3", "2/3", 0.7467]], "relaxed_in": "r²SCAN", "starting_structure": "a calculated one from the Alexandria database"}, "values": {"mean_charges_e": {"Sc": 1.55, "Mg": 1.61, "Au": -2.93, "Al": 1.35}, "mean_basin_volumes_Å3": {"Sc": 11.2, "Mg": 6.0, "Au": 34.3, "Al": 10.5}}, "ground_state": {"method": "r²SCAN", "program": "our DFT code", "energy_above_hull_meV_per_atom": 26, "magnetic_order": "none"}, "run_times": {"this_property": ["Our DFT code, r²SCAN single point with Bader charges (6 atoms, 972 k-points): 17 s on 4 vCPUs (AMD EPYC)."]}}